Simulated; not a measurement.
{"formula": "Bi6Cu3S10I", "space_group": "Pnma", "property": "an insulator's quasiparticle gap, as photoemission measures it", "method": {"name": "G₀W₀, starting from the crystal as relaxed in r²SCAN", "program": "dft", "settings": {"start": "HSE06"}, "as_run": ["G₀W₀ from HSE06, by the DFT code, on the structure that r²SCAN relaxed in the DFT code, with the screening's full dependence on frequency and without spin–orbit coupling or phonons."], "by_quantity": ["band gap, least direct gap: G₀W₀ from HSE06"], "in_general": "One step of many-body perturbation theory corrects a starting functional's band edges for screened exchange and correlation. Excitons, phonons and spin–orbit coupling, which usually lower absorption edges, are left out. Started from r²SCAN it averaged 0.1 eV above 24 simple solids' measured gaps, and started from HSE06 0.3, scattering by 0.2. Those tests extrapolated the basis, where this calculation takes the DFT code's correction for it, and their errors needn't hold where compact d or f levels form a band edge. The DFT code calculates the quasiparticle levels. Our own scripts extrapolate them in k-points, apply the DFT code's correction for the incomplete basis, interpolate the corrections onto the crystal's denser bands, and for heavy atoms may estimate spin–orbit coupling from its effect in r²SCAN."}, "notes": ["G₀W₀ from HSE06, by the DFT code, on the structure that r²SCAN relaxed in the DFT code, with the screening's full dependence on frequency and without spin–orbit coupling or phonons."], "caution": "Some of these results are doubtful; see the notes after them.", "structure": {"cell": {"a": 17.615, "b": 4.001, "c": 27.487}, "sites": [["Bi", "4c", 0.0132, 0.25, 0.1483], ["Bi", "4c", 0.1341, 0.25, 0.7413], ["Bi", "4c", 0.2427, 0.25, 0.3441], ["Bi", "4c", 0.339, 0.25, 0.0744], ["Bi", "4c", 0.4013, 0.25, 0.507], ["Bi", "4c", 0.4547, 0.25, 0.9374], ["Cu", "4c", 0.0528, 0.25, 0.3124], ["Cu", "4c", 0.3178, 0.25, 0.6146], ["Cu", "4c", 0.3394, 0.25, 0.7505], ["S", "4c", 0.0311, 0.25, 0.9473], ["S", "4c", 0.0817, 0.25, 0.5121], ["S", "4c", 0.1341, 0.25, 0.0783], ["S", "4c", 0.1468, 0.25, 0.8365], ["S", "4c", 0.1955, 0.25, 0.6344], ["S", "4c", 0.2401, 0.25, 0.249], ["S", "4c", 0.3788, 0.25, 0.83], ["S", "4c", 0.4, 0.25, 0.6792], ["S", "4c", 0.4716, 0.25, 0.2516], ["S", "4c", 0.4775, 0.25, 0.1154], ["I", "4c", 0.2514, 0.25, 0.9545]], "relaxed_in": "r²SCAN", "starting_structure": "a measured one from the Crystallography Open Database"}, "values": {"band_gap_by_G₀W₀_from_HSE06_in_eV": 1.47, "least_direct_gap_by_G₀W₀_from_HSE06_in_eV": 1.47, "excess_of_the_least_direct_gap_over_the_band_gap_by_G₀W₀_from_HSE06_in_eV": 0}, "notes_on_the_results": {"notes": ["Band gap by G₀W₀: 1.47 eV, direct, at Γ.", "In HSE06, G₀W₀'s two edge states lie 1.37 eV apart. With bare exact exchange in place of HSE06's exchange and correlation they would lie 7.6 eV apart, so screening takes back 6.2 eV. The quasiparticles' weights Z are 0.74 at the top and 0.80 at the bottom.", "Convergence: 5 k-points, with the screening and the empty bands cut off at 100 eV, give an unconverged 1.07 eV between the final edge states. Extrapolating the mesh, from 3 and 5 points, changes that by +0.03 eV. The DFT code's own correction for the incomplete basis, taken from two further runs on that finer mesh, one without it and one with it and with the program's own choice of bands and screening cutoff, changes those states' separation by +0.37 eV. The numerical error is about ±0.25 eV, mostly from the basis. That error's share from the basis isn't measured for this crystal, but is taken as 40% of the correction, and at least 0.25 eV.", "The compact d levels of Cu converge very slowly with the basis in GW, so where they form a band edge, the gap rests on the DFT code's correction for that basis, and may be off by a few tenths of an eV. Spin–orbit coupling narrows r²SCAN's gap by 0.28 eV."], "on_the_method": {"caveats": ["The compact d levels of Cu converge very slowly with the basis in GW, so where they form a band edge, the gap rests on the DFT code's correction for that basis, and may be off by a few tenths of an eV.", "The numerical error is about ±0.25 eV, mostly from the basis. That error's share from the basis isn't measured for this crystal, but is taken as 40% of the correction, and at least 0.25 eV."], "uncertainty_of_the_calculation": {"band gap": "0.25 eV"}}}, "run_times": {"this_calculation": ["G₀W₀@HSE06 quasiparticle energies with their ground state, 2 runs (80 atoms, 4,847 bands, 100 eV screening cutoff): 5.2 min (3 k-points) and 9.0 min (5 k-points) on 60 vCPUs (AMD EPYC).", "G₀W₀@HSE06 quasiparticle energies without the basis correction, with their ground state (80 atoms, 5 k-points, 4,847 bands, 100 eV screening cutoff): 7.8 min on 60 vCPUs (Intel Xeon).", "G₀W₀@HSE06 quasiparticle energies with the basis correction, with their ground state (80 atoms, 5 k-points, 2,786 bands, 100 eV screening cutoff): 3.8 min on 60 vCPUs (Intel Xeon).", "r²SCAN single point with band energies, 3 runs (80 atoms): from 53 s (14 k-points, bands at 2 k-points) to 76 s (10 k-points, bands at 9 k-points) on 16 vCPUs (Intel Xeon), summing to 3.0 min.", "r²SCAN+SOC single point with band energies, 2 runs (80 atoms, 10 k-points): 3.5 min (bands at 9 k-points) and 6.2 min (with a search for the band edges over many further k-points) on 16 vCPUs (AMD EPYC).", "Together these used 29 vCPU-hours."]}}